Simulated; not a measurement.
{"formula": "C12H14Cl2O4", "space_group": "C2/c", "property": "electric field gradients and quadrupole couplings", "method": {"name": "r²SCAN+rVV10", "program": "dft", "known_error": "In our tests on 74 crystals, 83 quadrupole couplings of various elements lay typically 10% from the measured ones, and within 25% four times in five, though small ones can be far off."}, "notes": ["The gradients are for atoms at rest. Vzz is the tensor's principal value of largest size. A coupling is the size of eQVzz/h, for the isotope's tabulated quadrupole moment Q (Stone, IAEA, INDC(NDS)-0833, 2021). A site's number counts its element's sites in the structure's order.", "Our tests had no ²H. Where water or a CH₃, NH₃ or NH₄ group turns, a measured coupling is an average, and can be far smaller."], "caution": "Some of these results are doubtful; see the notes after them.", "structure": {"cell": {"a": 9.629, "b": 14.853, "c": 9.802, "beta": 112.91}, "sites": [["C", "8f", 0.0036, 0.0953, 0.4741], ["C", "8f", 0.0877, 0.0591, 0.9494], ["C", "8f", 0.0983, 0.0305, 0.4288], ["C", "8f", 0.1228, 0.3771, 0.4214], ["C", "8f", 0.1236, 0.3574, 0.6759], ["C", "8f", 0.2167, 0.3613, 0.5834], ["H", "8f", 0.0423, 0.3222, 0.3802], ["H", "8f", 0.0602, 0.4402, 0.407], ["H", "8f", 0.0445, 0.3014, 0.6379], ["H", "8f", 0.0593, 0.4196, 0.6635], ["H", "8f", 0.191, 0.3799, 0.3548], ["H", "8f", 0.1939, 0.3472, 0.7926], ["H", "8f", 0.2126, 0.1982, 0.3993], ["O", "8f", 0, 0.1747, 0.4415], ["O", "8f", 0.1816, 0.0603, 0.3581], ["Cl", "8f", 0.1898, 0.1354, 0.8949]], "relaxed_in": "r²SCAN+rVV10", "starting_structure": "a measured one from the Crystallography Open Database"}, "values": {"sites": {"C1": {"Vzz_1e21_V_per_m2": 3.86, "asymmetry": 0.09}, "C2": {"Vzz_1e21_V_per_m2": 3.11, "asymmetry": 0.66}, "C3": {"Vzz_1e21_V_per_m2": -2.81, "asymmetry": 0.25}, "C4": {"Vzz_1e21_V_per_m2": 0.67, "asymmetry": 0.77}, "C5": {"Vzz_1e21_V_per_m2": 0.74, "asymmetry": 0.33}, "C6": {"Vzz_1e21_V_per_m2": 5.7, "asymmetry": 0.15}, "H1": {"Vzz_1e21_V_per_m2": 2.78, "asymmetry": 0.02, "isotope": "2H", "quadrupole_coupling_size_MHz": 0.192, "highest_NQR_line_MHz": 0.145}, "H2": {"Vzz_1e21_V_per_m2": 2.79, "asymmetry": 0.03, "isotope": "2H", "quadrupole_coupling_size_MHz": 0.193, "highest_NQR_line_MHz": 0.147}, "H3": {"Vzz_1e21_V_per_m2": 2.76, "asymmetry": 0.03, "isotope": "2H", "quadrupole_coupling_size_MHz": 0.191, "highest_NQR_line_MHz": 0.144}, "H4": {"Vzz_1e21_V_per_m2": 2.83, "asymmetry": 0.04, "isotope": "2H", "quadrupole_coupling_size_MHz": 0.195, "highest_NQR_line_MHz": 0.149}, "H5": {"Vzz_1e21_V_per_m2": 2.78, "asymmetry": 0.04, "isotope": "2H", "quadrupole_coupling_size_MHz": 0.192, "highest_NQR_line_MHz": 0.146}, "H6": {"Vzz_1e21_V_per_m2": 2.81, "asymmetry": 0.02, "isotope": "2H", "quadrupole_coupling_size_MHz": 0.194, "highest_NQR_line_MHz": 0.147}, "H7": {"Vzz_1e21_V_per_m2": 2.71, "asymmetry": 0.05, "isotope": "2H", "quadrupole_coupling_size_MHz": 0.187, "highest_NQR_line_MHz": 0.143}, "O1": {"Vzz_1e21_V_per_m2": -18.7, "asymmetry": 0.3, "isotope": "17O", "quadrupole_coupling_size_MHz": 11.6, "highest_NQR_line_MHz": 3.41}, "O2": {"Vzz_1e21_V_per_m2": 16.9, "asymmetry": 0.86, "isotope": "17O", "quadrupole_coupling_size_MHz": 10.4, "highest_NQR_line_MHz": 2.83}, "Cl": {"Vzz_1e21_V_per_m2": 36.8, "asymmetry": 0.19, "Vzz_axis": "towards a neighbouring C", "isotope": "35Cl", "quadrupole_coupling_size_MHz": 72.7, "highest_NQR_line_MHz": 36.6}}}, "ground_state": {"method": "r²SCAN+rVV10", "program": "dft", "energy_above_hull_meV_per_atom": 267, "magnetic_order": "none"}, "notes_on_the_results": {"notes": ["By Löwdin's projections, Cl's p orbital along the axis of Vzz holds 1.25 electrons, and the two across it 1.93 each on average. These counts move charge from anions to cations, so they compare only between sites with like neighbours, and to about 0.03 electron. In our tests such counts followed large changes of a gradient, but not always those of about 10%.", "Where the asymmetry is near 1, Vzz's sign and axis say little.", "The remaining notes are on the crystal's structure and ground state.", "Its volume ends 8% smaller and its cell's a ends 6% shorter than in the measured structure from which it began. The calculation leaves out thermal and zero-point expansion.", "In our tests on crystals of molecules, so narrow a gap in r²SCAN+rVV10 was typically 25 to 40% narrower than HSE06's, which may itself be too narrow."]}, "run_times": {"this_property": ["r²SCAN+rVV10 single point with electric field gradients (64 atoms, 64 k-points): 21 s on 16 vCPUs (AMD EPYC).", "r²SCAN+rVV10 single point (64 atoms, 64 k-points): 36 s on 16 vCPUs (AMD EPYC).", "Together these used 15 vCPU-minutes."]}}